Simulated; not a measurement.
{"formula": "C10S2Cl6", "space_group": "Pc", "property": "electric field gradients and quadrupole couplings", "method": {"name": "r²SCAN+rVV10", "program": "dft", "known_error": "In our tests on 74 crystals, 83 quadrupole couplings of various elements lay typically 10% from the measured ones, and within 25% four times in five, though small ones can be far off."}, "notes": ["The gradients are for atoms at rest. Vzz is the tensor's principal value of largest size. A coupling is the size of eQVzz/h, for the isotope's tabulated quadrupole moment Q (Stone, IAEA, INDC(NDS)-0833, 2021). A site's number counts its element's sites in the structure's order.", "The remaining notes are on the crystal's structure and ground state.", "In a crystal of molecules, the gap in r²SCAN+rVV10 was typically 35 to 45% narrower than by G₀W₀ in our tests."], "caution": "Some of these results are doubtful; see the notes after them.", "structure": {"cell": {"a": 10.621, "b": 3.775, "c": 17.59, "beta": 120.99}, "sites": [["C", "2a", 0, 0.0169, 0], ["C", "2a", 0.037, 0.2738, 0.1379], ["C", "2a", 0.0927, 0.1359, 0.0875], ["C", "2a", 0.567, 0.3138, 0.0103], ["C", "2a", 0.6369, 0.1858, 0.9682], ["C", "2a", 0.6526, 0.4498, 0.0967], ["C", "2a", 0.7913, 0.1795, 0.0123], ["C", "2a", 0.8056, 0.4559, 0.1408], ["C", "2a", 0.8503, 0.0351, 0.9635], ["C", "2a", 0.882, 0.3095, 0.1009], ["S", "2a", 0.5399, 0.0256, 0.8602], ["S", "2a", 0.7275, 0.1189, 0.3573], ["Cl", "2a", 0.067, 0.1539, 0.4374], ["Cl", "2a", 0.1648, 0.3868, 0.2454], ["Cl", "2a", 0.2779, 0.1071, 0.1301], ["Cl", "2a", 0.379, 0.2995, 0.9557], ["Cl", "2a", 0.5621, 0.388, 0.6466], ["Cl", "2a", 0.8936, 0.3456, 0.7434]], "relaxed_in": "r²SCAN+rVV10", "starting_structure": "a calculated one from the Materials Cloud three-dimensional crystals database, as copied in the data set Massive Atomic Diversity"}, "values": {"sites": {"C1": {"Vzz_1e21_V_per_m2": 2.92, "asymmetry": 0.39}, "C2": {"Vzz_1e21_V_per_m2": 2.63, "asymmetry": 0.39}, "C3": {"Vzz_1e21_V_per_m2": 2.44, "asymmetry": 0.92}, "C4": {"Vzz_1e21_V_per_m2": 2.84, "asymmetry": 0.42}, "C5": {"Vzz_1e21_V_per_m2": -2.05, "asymmetry": 0.14}, "C6": {"Vzz_1e21_V_per_m2": 2.57, "asymmetry": 0.84}, "C7": {"Vzz_1e21_V_per_m2": 1.55, "asymmetry": 0.01}, "C8": {"Vzz_1e21_V_per_m2": 2.64, "asymmetry": 0.4}, "C9": {"Vzz_1e21_V_per_m2": -2.07, "asymmetry": 0.13}, "C10": {"Vzz_1e21_V_per_m2": 1.27, "asymmetry": 0.05}, "S1": {"Vzz_1e21_V_per_m2": -26.0, "asymmetry": 0.8, "isotope": "33S", "quadrupole_coupling_size_MHz": 43.7, "highest_NQR_line_MHz": 24.0}, "S2": {"Vzz_1e21_V_per_m2": -26.2, "asymmetry": 0.79, "isotope": "33S", "quadrupole_coupling_size_MHz": 44.0, "highest_NQR_line_MHz": 24.2}, "Cl1": {"Vzz_1e21_V_per_m2": 36.5, "asymmetry": 0.14, "Vzz_axis": "towards a neighbouring C", "isotope": "35Cl", "quadrupole_coupling_size_MHz": 72.0, "highest_NQR_line_MHz": 36.1}, "Cl2": {"Vzz_1e21_V_per_m2": 38.3, "asymmetry": 0.21, "Vzz_axis": "towards a neighbouring C", "isotope": "35Cl", "quadrupole_coupling_size_MHz": 75.6, "highest_NQR_line_MHz": 38.1}, "Cl3": {"Vzz_1e21_V_per_m2": 37.6, "asymmetry": 0.2, "Vzz_axis": "towards a neighbouring C", "isotope": "35Cl", "quadrupole_coupling_size_MHz": 74.2, "highest_NQR_line_MHz": 37.4}, "Cl4": {"Vzz_1e21_V_per_m2": 36.8, "asymmetry": 0.11, "Vzz_axis": "towards a neighbouring C", "isotope": "35Cl", "quadrupole_coupling_size_MHz": 72.6, "highest_NQR_line_MHz": 36.4}, "Cl5": {"Vzz_1e21_V_per_m2": 37.4, "asymmetry": 0.23, "Vzz_axis": "towards a neighbouring C", "isotope": "35Cl", "quadrupole_coupling_size_MHz": 73.8, "highest_NQR_line_MHz": 37.2}, "Cl6": {"Vzz_1e21_V_per_m2": 38.2, "asymmetry": 0.21, "Vzz_axis": "towards a neighbouring C", "isotope": "35Cl", "quadrupole_coupling_size_MHz": 75.4, "highest_NQR_line_MHz": 38.0}}}, "ground_state": {"method": "r²SCAN+rVV10", "program": "dft", "energy_above_hull_meV_per_atom": 144, "magnetic_order": "none"}, "notes_on_the_results": {"notes": ["By Löwdin's projections, Cl2's p orbital along the axis of Vzz holds 1.24 electrons, and the two across it 1.93 each on average; Cl3's p orbital along the axis of Vzz holds 1.24 electrons, and the two across it 1.92 each on average; Cl6's p orbital along the axis of Vzz holds 1.24 electrons, and the two across it 1.93 each on average. These counts move charge from anions to cations, so they compare only between sites with like neighbours, and to about 0.03 electron. In our tests such counts followed large changes of a gradient, but not always those of about 10%.", "Where the asymmetry is near 1, Vzz's sign and axis say little."]}, "run_times": {"this_property": ["r²SCAN+rVV10 single point with electric field gradients (36 atoms, 60 k-points): 65 s on 16 vCPUs (Intel Xeon).", "r²SCAN+rVV10 single point (36 atoms, 60 k-points): 67 s on 16 vCPUs (Intel Xeon).", "Together these used 35 vCPU-minutes."]}}